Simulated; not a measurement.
{"formula": "Zr15VO32", "space_group": "P1", "property": "dielectric response", "method": {"name": "r²SCAN+U (U = 1 eV on V) finite displacements for the vibrations and the Born charges, by forces and Berry phases, and HSE06 perturbation theory for the electronic permittivity, at 0 K, in its magnetic order", "program": "dft", "known_error": "In our tests of this method on magnetic insulators in which HSE06 gave a value, most of them with a U, the electronic permittivity was typically 5% from the measured one (12 crystals, whose mean errors reached 10%), and the static one typically 7% (15, many measured at room temperature, whose mean errors reached 21%)."}, "notes": ["Perturbation theory here doesn't take r²SCAN with spin, so the electronic permittivity is HSE06's, on the same structure.", "But for a few atoms, the crystal's cell is nearly 4 copies of a smaller one. The smaller cell's bands and phonon branches are folded into this one's zone, so a gap may be direct, or a state or mode lie at Γ, only by that folding.", "The indices and the reflectance, at normal incidence, hold well below the gap and above the vibrations, and the polarisability is by Clausius and Mossotti's relation. A single permittivity is a mean over directions, and the single index and the reflectance follow from the mean electronic permittivity. The principal indices are listed lowest first, and the birefringence is their spread.", "Tensors have x along a and y in the plane of a and b, and a Born tensor is that of the atom at its site's listed position, with a row for each direction of the field. An element's sites are numbered in the structure's order.", "The listed frequencies are harmonic, at Γ and transverse, with each degenerate set given once. Stability away from Γ wasn't calculated.", "The static permittivity is for a cell that keeps its shape, so it leaves out any part from a piezoelectric strain.", "The remaining notes are on the crystal's structure and ground state.", "r²SCAN+U can choose the wrong magnetic order, or give one to a crystal that really has none.", "A U can give moments to a compound with one d electron that really has none, as it does the metal SrVO₃, and VO₂, whose ions really pair."], "caution": "The crystal's structure or ground state is in some doubt; see the notes after the results.", "structure": {"cell": {"a": 5.176, "b": 10.287, "c": 10.709, "alpha": 98.96, "beta": 90.37, "gamma": 90.63}, "sites": [["Zr", "1a", 0, 0, 0], ["Zr", "1a", 0.0085, 0.0003, 0.5019], ["Zr", "1a", -0.002, 0.5074, 0.0067], ["Zr", "1a", 0.4194, 0.997, 0.7527], ["Zr", "1a", 0.4226, 0.5014, 0.254], ["Zr", "1a", 0.4222, 0.0012, 0.2502], ["Zr", "1a", 0.4922, 0.7256, 0.0388], ["Zr", "1a", 0.5141, 0.223, 0.5391], ["Zr", "1a", 0.5067, 0.7232, 0.5465], ["Zr", "1a", 0.5066, 0.2296, 0.0397], ["Zr", "1a", 0.914, 0.7165, 0.7937], ["Zr", "1a", 0.9181, 0.7271, 0.2932], ["Zr", "1a", 0.9265, 0.225, 0.7896], ["Zr", "1a", 0.9265, 0.2259, 0.2897], ["Zr", "1a", 1.0089, 0.5026, 0.5065], ["V", "1a", 0.4219, 0.4804, 0.7384], ["O", "1a", 0.1376, 0.8944, 0.8248], ["O", "1a", 0.1421, 0.8961, 0.3256], ["O", "1a", 0.1501, 0.3947, 0.3271], ["O", "1a", 0.1781, 0.4075, 0.8179], ["O", "1a", 0.2149, 0.14, 0.6591], ["O", "1a", 0.2068, 0.6373, 0.1666], ["O", "1a", 0.2091, 0.1404, 0.1577], ["O", "1a", 0.22, 0.6283, 0.6684], ["O", "1a", 0.1743, 0.6532, 0.9271], ["O", "1a", 0.2181, 0.1406, 0.9074], ["O", "1a", 0.2177, 0.6392, 0.4149], ["O", "1a", 0.2247, 0.1386, 0.4082], ["O", "1a", 0.2849, 0.3978, 0.0721], ["O", "1a", 0.284, 0.8942, 0.5755], ["O", "1a", 0.2768, 0.897, 0.0758], ["O", "1a", 0.304, 0.3962, 0.5751], ["O", "1a", 0.6594, 0.3396, 0.7161], ["O", "1a", 0.6399, 0.8323, 0.2186], ["O", "1a", 0.6502, 0.3342, 0.2162], ["O", "1a", 0.6449, 0.8319, 0.7193], ["O", "1a", 0.6702, 0.5839, 0.879], ["O", "1a", 0.7074, 0.0919, 0.882], ["O", "1a", 0.7087, 0.5877, 0.3862], ["O", "1a", 0.712, 0.0883, 0.3835], ["O", "1a", 0.7261, 0.092, 0.6354], ["O", "1a", 0.7248, 0.5863, 0.6343], ["O", "1a", 0.7179, 0.0906, 0.1324], ["O", "1a", 0.7175, 0.5912, 0.1341], ["O", "1a", 0.7821, 0.8321, 0.4701], ["O", "1a", 0.7671, 0.8337, 0.9665], ["O", "1a", 0.7946, 0.3299, 0.4688], ["O", "1a", 0.7941, 0.3325, 0.9624]], "relaxed_in": "r²SCAN+U (U = 1 eV on V)", "starting_structure": "a calculated one from the Materials Project"}, "values": {"static_permittivity": 19.9, "electronic_permittivity": 4.58, "ionic_permittivity": 15.3, "refractive_index": 2.14, "principal_refractive_indices": [2.097, 2.159, 2.165], "birefringence": 0.067, "reflectance_below_the_gap": 0.132, "electronic_polarisability_Å3_per_formula_unit": 73.2, "static_permittivity_tensor": [[20.9, -0.6, -0.2], [-0.6, 21.5, 1.2], [-0.2, 1.2, 17.2]], "electronic_permittivity_tensor": [[4.68, 0, 0], [0, 4.64, 0.08], [0, 0.08, 4.42]], "born_charges_e": [{"site": "Zr1", "mean": 5.36, "tensor": [[5.48, -0.23, 0.15], [-0.24, 5.58, 0.19], [0.34, 0.18, 5.03]]}, {"site": "Zr2", "mean": 5.31, "tensor": [[5.4, -0.18, 0.19], [-0.33, 5.6, 0.21], [0.4, 0.19, 4.93]]}, {"site": "Zr3", "mean": 5.33, "tensor": [[5.64, -0.23, -0.22], [-0.05, 5.54, -0.06], [0.2, 0.21, 4.82]]}, {"site": "Zr4", "mean": 5.24, "tensor": [[5.39, 0.17, -0.13], [0.25, 5.57, 0.3], [-0.41, 0.23, 4.77]]}, {"site": "Zr5", "mean": 5.33, "tensor": [[5.5, 0.2, -0.23], [0.31, 5.4, 0.06], [-0.34, 0.1, 5.09]]}, {"site": "Zr6", "mean": 5.36, "tensor": [[5.46, 0.18, -0.13], [0.3, 5.52, 0.16], [-0.3, 0.2, 5.09]]}, {"site": "Zr7", "mean": 5.33, "tensor": [[5.77, 0.24, -0.1], [0.4, 5.38, 0.26], [-0.35, 0.32, 4.84]]}, {"site": "Zr8", "mean": 5.16, "tensor": [[5.3, 0.35, -0.35], [0.53, 5.37, 0.23], [-0.5, 0.47, 4.8]]}, {"site": "Zr9", "mean": 5.31, "tensor": [[5.33, 0.16, -0.13], [0.45, 5.63, 0.06], [-0.23, 0.08, 4.96]]}, {"site": "Zr10", "mean": 5.38, "tensor": [[5.47, 0.23, -0.15], [0.23, 5.51, 0.14], [-0.32, 0.17, 5.14]]}, {"site": "Zr11", "mean": 5.31, "tensor": [[5.48, -0.29, 0.37], [-0.43, 5.4, 0.1], [0.56, 0.09, 5.06]]}, {"site": "Zr12", "mean": 5.31, "tensor": [[5.38, -0.25, 0.15], [-0.36, 5.54, 0.18], [0.34, 0.21, 5.02]]}, {"site": "Zr13", "mean": 5.44, "tensor": [[5.73, -0.31, 0.28], [-0.73, 5.44, -0.03], [-0.06, -0.28, 5.15]]}, {"site": "Zr14", "mean": 5.35, "tensor": [[5.49, -0.17, 0.19], [-0.3, 5.46, 0.21], [0.32, 0.19, 5.12]]}, {"site": "Zr15", "mean": 5.24, "tensor": [[5.58, -0.08, 0.09], [-0.25, 5.18, 0.12], [0.41, 0.03, 4.97]]}, {"site": "V", "mean": 4.73, "tensor": [[5.16, 0.2, -0.23], [0.21, 4.56, 0.14], [-0.38, -0.09, 4.46]]}, {"site": "O1", "mean": -2.68, "tensor": [[-2.69, -1.24, 0.78], [-1.12, -2.96, -0.14], [0.86, -0.06, -2.4]]}, {"site": "O2", "mean": -2.7, "tensor": [[-2.68, -1.37, 0.69], [-1.16, -3.0, -0.19], [0.77, -0.18, -2.41]]}, {"site": "O3", "mean": -2.73, "tensor": [[-2.74, -1.43, 0.69], [-1.23, -3.05, -0.15], [0.72, -0.13, -2.39]]}, {"site": "O4", "mean": -2.52, "tensor": [[-3.04, -1.4, 1.15], [-1.1, -2.32, 0.25], [1.32, 0.45, -2.19]]}, {"site": "O5", "mean": -2.59, "tensor": [[-2.76, 0.21, 0.49], [0.21, -2.49, 0], [0.44, -0.03, -2.51]]}, {"site": "O6", "mean": -2.61, "tensor": [[-2.75, 0.4, 0.34], [0.39, -2.44, 0.06], [0.37, 0, -2.64]]}, {"site": "O7", "mean": -2.64, "tensor": [[-2.78, 0.25, 0.41], [0.23, -2.5, 0.01], [0.47, -0.02, -2.65]]}, {"site": "O8", "mean": -2.54, "tensor": [[-2.74, 0.34, 0.4], [0.35, -2.53, 0.04], [0.36, 0.06, -2.35]]}, {"site": "O9", "mean": -2.68, "tensor": [[-3.0, -0.36, -0.87], [-0.5, -2.54, 0.48], [-0.82, 0.38, -2.49]]}, {"site": "O10", "mean": -2.66, "tensor": [[-2.81, -0.22, -0.51], [-0.18, -2.54, 0.03], [-0.51, 0.05, -2.63]]}, {"site": "O11", "mean": -2.62, "tensor": [[-2.76, -0.34, -0.4], [-0.31, -2.45, 0.1], [-0.41, 0.07, -2.65]]}, {"site": "O12", "mean": -2.62, "tensor": [[-2.77, -0.3, -0.42], [-0.25, -2.45, 0], [-0.45, -0.07, -2.65]]}, {"site": "O13", "mean": -2.69, "tensor": [[-2.68, 1.38, -0.49], [1.3, -3.07, -0.15], [-0.65, -0.2, -2.33]]}, {"site": "O14", "mean": -2.68, "tensor": [[-2.65, 1.37, -0.72], [1.16, -3.0, -0.14], [-0.81, -0.09, -2.38]]}, {"site": "O15", "mean": -2.7, "tensor": [[-2.7, 1.28, -0.75], [1.14, -2.95, -0.17], [-0.78, -0.21, -2.46]]}, {"site": "O16", "mean": -2.48, "tensor": [[-2.4, 1.1, -0.71], [1.01, -2.55, -0.3], [-0.76, -0.41, -2.5]]}, {"site": "O17", "mean": -2.58, "tensor": [[-2.88, 1.69, -0.62], [1.41, -2.92, -0.04], [-0.55, -0.06, -1.93]]}, {"site": "O18", "mean": -2.69, "tensor": [[-2.74, 1.44, -0.69], [1.2, -3.03, -0.15], [-0.75, -0.14, -2.3]]}, {"site": "O19", "mean": -2.7, "tensor": [[-2.71, 1.32, -0.69], [1.15, -2.94, -0.18], [-0.72, -0.17, -2.45]]}, {"site": "O20", "mean": -2.69, "tensor": [[-2.61, 1.4, -0.6], [1.18, -3.09, -0.27], [-0.67, -0.21, -2.37]]}, {"site": "O21", "mean": -2.5, "tensor": [[-2.57, -0.44, -0.25], [-0.42, -2.3, -0.29], [-0.27, -0.26, -2.65]]}, {"site": "O22", "mean": -2.64, "tensor": [[-2.75, -0.31, -0.35], [-0.3, -2.55, 0.02], [-0.3, 0.06, -2.61]]}, {"site": "O23", "mean": -2.62, "tensor": [[-2.74, -0.3, -0.43], [-0.3, -2.43, 0.03], [-0.46, 0.01, -2.69]]}, {"site": "O24", "mean": -2.63, "tensor": [[-2.75, -0.24, -0.37], [-0.21, -2.47, 0], [-0.39, -0.04, -2.68]]}, {"site": "O25", "mean": -2.57, "tensor": [[-2.66, 0.35, 0.3], [0.28, -2.46, -0.05], [0.25, -0.06, -2.58]]}, {"site": "O26", "mean": -2.58, "tensor": [[-2.78, 0.32, 0.32], [0.35, -2.39, -0.04], [0.33, -0.07, -2.56]]}, {"site": "O27", "mean": -2.65, "tensor": [[-2.76, 0.27, 0.36], [0.24, -2.53, 0.01], [0.39, -0.02, -2.66]]}, {"site": "O28", "mean": -2.63, "tensor": [[-2.88, 0.36, 0.52], [0.21, -2.32, -0.05], [0.45, -0.08, -2.71]]}, {"site": "O29", "mean": -2.7, "tensor": [[-2.65, -1.39, 0.69], [-1.2, -3.1, -0.16], [0.73, -0.14, -2.36]]}, {"site": "O30", "mean": -2.71, "tensor": [[-2.82, -1.42, 0.67], [-1.22, -3.15, -0.25], [0.63, -0.2, -2.17]]}, {"site": "O31", "mean": -2.7, "tensor": [[-2.68, -1.39, 0.71], [-1.21, -3.05, -0.23], [0.7, -0.24, -2.38]]}, {"site": "O32", "mean": -2.76, "tensor": [[-2.64, -1.32, 0.64], [-1.09, -3.1, -0.36], [0.82, -0.3, -2.53]]}], "infrared_active_frequencies_cm-1": [86, 94, 97, 100, 116, 123, 126, 128, 129, 135, 135, 139, 143, 144, 162, 167, 169, 171, 173, 175, 177, 182, 184, 190, 191, 195, 203, 206, 208, 216, 218, 224, 227, 230, 233, 236, 237, 238, 243, 246, 251, 252, 253, 262, 262, 268, 270, 274, 276, 284, 287, 290, 293, 298, 300, 303, 305, 309, 310, 314, 318, 321, 322, 324, 326, 330, 331, 335, 335, 338, 340, 349, 353, 363, 366, 371, 373, 380, 383, 385, 396, 397, 399, 406, 410, 411, 419, 424, 434, 440, 445, 446, 448, 451, 460, 461, 462, 469, 471, 480, 481, 487, 494, 499, 501, 504, 509, 515, 528, 532, 539, 544, 549, 552, 558, 561, 565, 571, 572, 582, 586, 594, 611, 615, 623, 634, 636, 645, 648, 652, 664, 664, 673, 712, 729, 741, 756, 765, 770, 780, 797], "permittivity_that_each_adds": [0.02, 0.02, 0.05, 0.0, 0.04, 0.01, 0.03, 0.0, 0.04, 0.01, 0.01, 0.01, 0.02, 0.01, 0.09, 0.04, 0.02, 0.15, 0.03, 0.03, 0.03, 0.03, 0.02, 0.03, 0.2, 0.01, 0.36, 0.33, 0.02, 0.04, 0.12, 0.12, 0.09, 0.02, 0.34, 0.22, 0.04, 0.17, 0.26, 0.14, 0.25, 0.04, 0.06, 0.11, 0.04, 0.01, 0.12, 0.02, 0.04, 0.04, 0.14, 0.03, 0.01, 0.18, 0.01, 0.07, 0.02, 0.39, 0.13, 0.06, 0.83, 0.93, 0.47, 0.06, 0.27, 0.28, 0.13, 0.27, 0.76, 0.5, 0.25, 1.01, 0.19, 0.05, 0.21, 0.21, 0.06, 0.1, 0.0, 0.01, 0.06, 0.12, 0.77, 0.32, 0.04, 0.26, 0.19, 0.18, 0.01, 0.01, 0.01, 0.04, 0.01, 0.05, 0.07, 0.03, 0.09, 0.08, 0.04, 0.34, 0.22, 0.04, 0.17, 0.02, 0.05, 0.02, 0.02, 0.03, 0.02, 0.0, 0.0, 0.02, 0.0, 0.03, 0.04, 0.0, 0.0, 0.06, 0.01, 0.06, 0.0, 0.01, 0.0, 0.0, 0.0, 0.0, 0.0, 0.0, 0.0, 0.0, 0.0, 0.0, 0.0, 0.13, 0.01, 0.0, 0.0, 0.0, 0.0, 0.0, 0.0], "other_optical_frequencies_cm-1": [], "highest_polar_longitudinal_frequency_cm-1": 820}, "ground_state": {"method": "r²SCAN+U", "program": "dft", "energy_above_hull_meV_per_atom": 17, "magnetic_order": "ferromagnetic", "kind_of_order_is_decided_in_this_method": false}, "notes_on_the_results": {"notes": ["Of the 15.3 that the ions add to the mean permittivity, 1.01 comes from the vibration at 349 cm⁻¹ (kinetic energy 72% O and 23% Zr). The lowest vibration that adds 0.1 or more is at 171 cm⁻¹ (74% Zr and 24% O), and adds 0.15. The polar vibrations' mean frequency, weighted by what each adds and taken over inverse squares, is 293 cm⁻¹. That leaves out those under 116 cm⁻¹, which together add only 0.09.", "The lowest optical vibration's kinetic energy is 73% O and 26% Zr, and the highest one's 89% O.", "For comparison, the crystal was relaxed again and calculated wholly in PBEsol, with a U of 2.4 eV on V. Its volume there is 2.0% smaller. Its gap on the k-mesh is then 1.42 eV. That gives a mean electronic permittivity of 5.50 and a static one of 21.4, with the lowest vibration at 95 cm⁻¹. That relaxation, and any run in PBEsol with phonons or Berry phases, count in this record's times, but not in its values.", "The remaining notes are on the crystal's structure and ground state.", "The magnetic order is undecided, since the lowest states are too close to rank with confidence."]}, "run_times": {"this_property": ["r²SCAN+U finite-difference Γ-point phonons with their ground state (48 atoms, 36 k-points, spin-polarised): 5.5 h on 16 vCPUs (AMD EPYC).", "r²SCAN+U single point with Berry-phase polarisation, 77 runs (48 atoms, 54 k-points, spin-polarised): 51 to 59 s each on one H100 GPU, summing to 69 min.", "r²SCAN+U single point with Berry-phase polarisation, 212 runs (48 atoms, 54 k-points, spin-polarised): 4.8 to 25 min each on 16 vCPUs, summing to 38 h.", "HSE06 single point (48 atoms, 8 k-points, spin-polarised): 22 min on 16 vCPUs (AMD EPYC).", "HSE06 DFPT permittivity and Born charges with their ground state (48 atoms, 8 k-points, spin-polarised): 43 min on 32 vCPUs (AMD EPYC).", "PBEsol+U single point (48 atoms, 20 k-points, spin-polarised): 45 s on 16 vCPUs (AMD EPYC).", "PBEsol+U single point, 2 runs (48 atoms, spin-polarised): 59 s (20 k-points) and 5.0 min (72 k-points) on 4 vCPUs (Intel Xeon 6975P-C).", "PBEsol+U search for the lowest filling of the orbitals (48 atoms, 6 k-points, spin-polarised, light settings): 64 s on 4 vCPUs (Intel Xeon 6975P-C).", "PBEsol+U relaxation (48 atoms, 20 k-points, spin-polarised, 10 steps): 3.3 min on 4 vCPUs (AMD EPYC 9R45).", "PBEsol+U single point with band energies, 2 runs (48 atoms, 72 k-points, spin-polarised): 2.2 min (bands at 97 k-points) and 2.4 min (bands at 52 k-points) on 16 vCPUs (AMD EPYC).", "PBEsol+U DFPT Γ-point phonons, permittivity and Born charges with their ground state (48 atoms, 48 k-points, 96-point k-mesh for the field's response in a reduced basis, spin-polarised): 10 h on 32 vCPUs (AMD EPYC).", "Together these used 1040 vCPU-hours and 69 min of an H100."]}}